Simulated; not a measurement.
{"formula": "Cs2VO(P2O7)", "space_group": "Pnma", "property": "magnetic ground state among collinear orders", "method": {"name": "r²SCAN+U (U = 1 eV on V)", "program": "dft", "known_error": "On oxides and halides with a U in our tests, it told rightly whether a magnet has a net moment or is an antiferromagnet in 158 of 184, missed measured ordered moments by 0.3 μB on average, and gave an order to 10 of 11 that really have none. Its competing phases and elements may have used any of our builds. Put on one zero, their energies agreed within 0.13 meV per atom in nine of ten, but about one magnetic run in fifty ended in another state."}, "notes": ["The moments are spins alone, and a site's is that within a sphere whose radius is about 0.4 of its atom's shortest bond.", "A label such as O2 counts that element's sites, in the structure's order.", "A U can give moments to a compound with one d electron that really has none, as it does the metal SrVO₃, and VO₂, whose ions really pair."], "caution": "Some of these results are doubtful; see the notes after them.", "structure": {"cell": {"a": 13.402, "b": 7.264, "c": 9.542}, "sites": [["Cs", "4c", 0.0946, 0.25, 0.1277], ["Cs", "4c", 0.3997, 0.25, 0.914], ["V", "4c", 0.2879, 0.25, 0.4805], ["P", "8d", 0.1592, 0.0468, 0.7284], ["O", "4c", 0.1636, 0.25, 0.7996], ["O", "4c", 0.3994, 0.25, 0.5396], ["O", "8d", 0.0538, 0.5127, 0.711], ["O", "8d", 0.2154, 0.0631, 0.5882], ["O", "8d", 0.2233, 0.566, 0.8292]], "relaxed_in": "r²SCAN+U (U = 1 eV on V)", "starting_structure": "a measured one from the Crystallography Open Database"}, "values": {"magnetic_order": "ferromagnetic", "kind_of_order_is_decided_in_this_method": false, "net_moment_μB_per_formula_unit": 1.0, "magnetisation_T": 0.05, "site_moments_μB": {"V": 0.71, "O2": -0.11}, "list_of_orders": [{"order": "parallel spins", "energy_meV_per_magnetic_atom": 0}, {"order": "spins opposed in none of the V–V pairs at 6.08 Å, all at 6.76 Å and none at 7.26 Å", "energy_meV_per_magnetic_atom": 0.0}, {"order": "spins opposed in half of the V–V pairs at 6.08 Å, half at 6.76 Å and all at 7.26 Å", "energy_meV_per_magnetic_atom": 0.1}, {"order": "spins opposed in half of the V–V pairs at 6.08 Å, none at 6.76 Å and none at 7.26 Å", "energy_meV_per_magnetic_atom": 0.1}, {"order": "spins opposed in all of the V–V pairs at 6.08 Å, none at 6.76 Å and none at 7.26 Å", "energy_meV_per_magnetic_atom": 0.2}]}, "ground_state": {"method": "r²SCAN+U", "program": "dft", "energy_above_hull_meV_per_atom": 0}, "notes_on_the_results": {"notes": ["By their coarse meshes of k-points, the list's energies can be several meV off.", "The lowest orders that were compared lie within 1 meV per magnetic atom of each other, so in this method the crystal would order only below about 10 K, if at all, unless other pairs of spins couple more strongly.", "The magnetic order is undecided, since the lowest states are too close to rank with confidence. One of them has opposed spins and no net moment, and the values are for another.", "This is the lowest state found from nine collinear starts. The list's distances and energies, per V, are from rougher runs with fewer k-points, on the structure relaxed from parallel spins. With the full k-points, and relaxed only where that promised a gain, the best other state lies within 0.1 meV per V of it. In the rougher runs, an opposed order at +0.2 meV per V has a gap in r²SCAN+U that is 0.16 eV wider than parallel spins'. The list leaves out further states, from +0.1 up.", "The electrons with a U may settle in several states, and this is the lowest that a search found in this cell."]}}